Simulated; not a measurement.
{"material": "ZnSe/GaAs₀.₆₂₅P₀.₃₇₅ on Ge(110)", "family": "junctions between semiconductors of different families", "design": {"substrate": "Ge", "face": "110", "first": "ZnSe", "second": "GaAs0.625P0.375"}, "junction": "ZnSe/GaAs₀.₆₂₅P₀.₃₇₅ on Ge(110)", "substrate": "Ge", "face": "110", "method": "VASP. Each layer is strained to the substrate's lattice and relaxed in r²SCAN+rVV10. Its band edges are HSE06's, plus the shift that spin–orbit coupling gives the valence edge in r²SCAN. A superlattice of the two, relaxed in r²SCAN, lines them up. An alloy's conduction edge is the centre of its lowest unfolded valley. Its valence edge comes from the centre of its cell's three top levels, split again by the standard three-band formula, with its parents' calculated splitting under this strain and the cell's own strength of spin–orbit coupling.", "check_against_measurements": {"summary": "Against 14 measured junctions between families, the barrier for holes missed by 0.38 eV on average and by up to 0.75. Ten have germanium or its tin alloy as one side, six of them from one laboratory, and all ten steps came out too large in size. Only two join a III–V to a II–VI, and both came out about 0.2 eV too small. The other two, with silicon and copper chloride, came out 0.6 eV too small, and silicon-rich layers were left out of these rules after that was seen. Ten were measured on (001), where the offset depends on the interface's make-up, and all were calculated on (110). Barriers for electrons missed by 0.34 on average, their changes were no better than predicting none, and the gaps weren't scored.", "properties": {"barrier for holes": {"bar": "missed, with values 0.38 eV off on average against a bar of 0.34, though its error in a change is 0.17 where predicting no change has 0.49", "least_change_taken_as_resolved": "0.65 eV"}}, "failed": {"barrier for electrons": "an error in a change of 0.34 eV, against a bar of 0.17 and 0.33 for predicting no change"}}, "limits": "The atoms are at rest and the interfaces abrupt. Each layer is taken as coherent and uniform, whether or not it could be grown so. This method's gaps are mostly too small, by up to about 0.3 eV in cubic III–V compounds, 0.5 in cubic II–VI ones and 0.9 in ZnO, so it can close a narrow gap that is really open. Real interfaces between families mix and dope each other, which is left out. Against the centre of the top levels in cells of 256 atoms, in r²SCAN without spin–orbit coupling, an alloy's valence edge was mostly within 0.04 eV, but up to 0.12 too low in alloys of very unlike anions, whose highest, partly localised level lay up to 0.18 above it. The small cell also mixes the valleys, so the conduction edge can lie 0.3 eV above the cell's lowest level, and is then uncertain by about 0.1.", "definition": "A barrier is the step in energy that a carrier meets in passing from the first layer into the second, as the mean of the superlattice's two interfaces. For electrons it is the second layer's conduction edge less the first's, and for holes the first layer's valence edge less the second's.", "barriers_eV": {"HSE06": {"electrons": 0.059, "holes": -0.9}, "HSE06 with spin–orbit coupling": {"electrons": 0.059, "holes": -0.826}}, "alignment_as_calculated": "of type II, with electrons in the first layer and holes in the second, whose edges lie 1.49 eV apart, though its smaller barrier is near enough to zero for the method's error to change the type", "first_layer": {"material": "ZnSe", "cell": "four atoms", "unstrained_a_by_Vegards_law_A": 5.647, "mean_strain_in_plane_percent": 0.05, "strain_along_growth_axis_percent": -0.03, "mean_tensile_stress_in_plane_GPa": 0.1, "mean_bond_lengths_A": {"Zn–Se": 2.446}, "band_gap_eV": {"HSE06": 2.442, "HSE06 with spin–orbit coupling": 2.319}, "HSE06_valleys_above_conduction_edge_eV": {"Γ": [0.0], "L": [1.22, 1.22, 1.22, 1.22], "X": [1.38, 1.38, 1.39], "Δ": [1.51, 1.51, 1.51]}, "r2SCAN_splitting_of_top_two_valence_bands_eV": 0.002, "structure_before_relaxing": {"cell_A": [[3.995, 0.0, 0.0], [0.0, 5.65, 0.0], [0.0, 0.0, 3.992]], "symbols": ["Zn", "Se", "Zn", "Se"], "positions_A": [[0.0, 0.0, 0.998], [0.0, 1.412, 2.994], [1.998, 2.825, 2.994], [1.998, 4.238, 0.998]]}, "structure_after_relaxing": {"cell_A": [[3.995, 0.0, 0.0], [0.0, 5.65, 0.0], [0.0, 0.0, 3.992]], "symbols": ["Zn", "Se", "Zn", "Se"], "positions_A": [[0.0, 0.0, 0.998], [0.0, 1.412, 2.994], [1.998, 2.825, 2.994], [1.998, 4.238, 0.998]]}}, "second_layer": {"material": "GaAs0.625P0.375", "cell": "one special quasirandom structure of 32 atoms", "unstrained_a_by_Vegards_law_A": 5.57, "mean_strain_in_plane_percent": 1.44, "strain_along_growth_axis_percent": -0.76, "mean_tensile_stress_in_plane_GPa": 2.5, "mean_bond_lengths_A": {"Ga–As": 2.454, "Ga–P": 2.389}, "band_gap_eV": {"HSE06": 1.601, "HSE06 with spin–orbit coupling": 1.552}, "HSE06_valleys_above_conduction_edge_eV": {"Γ": [0.0], "L": [0.12, 0.12, 0.32, 0.32], "Δ": [0.37, 0.37, 0.39], "X": [0.4, 0.4, 0.39]}, "splitting_of_top_two_valence_bands_from_its_parents_under_this_strain_eV": 0.119, "small_cells_own_highest_level_above_the_valence_edge_eV": 0.023, "structure_before_relaxing": {"cell_A": [[7.99, 0.0, 0.0], [0.0, 11.3, 0.0], [0.0, 0.0, 7.81]], "symbols": ["Ga", "As", "Ga", "As", "Ga", "As", "Ga", "As", "Ga", "As", "Ga", "As", "Ga", "As", "Ga", "P", "Ga", "As", "Ga", "As", "Ga", "As", "Ga", "P", "Ga", "P", "Ga", "P", "Ga", "P", "Ga", "P"], "positions_A": [[0.0, 0.0, 0.976], [0.0, 1.412, 2.929], [1.998, 2.825, 2.929], [1.998, 4.238, 0.976], [0.0, 0.0, 4.881], [0.0, 1.412, 6.834], [1.998, 2.825, 6.834], [1.998, 4.238, 4.881], [0.0, 5.65, 0.976], [0.0, 7.062, 2.929], [1.998, 8.475, 2.929], [1.998, 9.888, 0.976], [0.0, 5.65, 4.881], [0.0, 7.062, 6.834], [1.998, 8.475, 6.834], [1.998, 9.888, 4.881], [3.995, 0.0, 0.976], [3.995, 1.412, 2.929], [5.993, 2.825, 2.929], [5.993, 4.238, 0.976], [3.995, 0.0, 4.881], [3.995, 1.412, 6.834], [5.993, 2.825, 6.834], [5.993, 4.238, 4.881], [3.995, 5.65, 0.976], [3.995, 7.062, 2.929], [5.993, 8.475, 2.929], [5.993, 9.888, 0.976], [3.995, 5.65, 4.881], [3.995, 7.062, 6.834], [5.993, 8.475, 6.834], [5.993, 9.888, 4.881]]}, "structure_after_relaxing": {"cell_A": [[7.99, 0.0, 0.0], [0.0, 11.3, 0.0], [0.0, 0.0, 7.817]], "symbols": ["Ga", "As", "Ga", "As", "Ga", "As", "Ga", "As", "Ga", "As", "Ga", "As", "Ga", "As", "Ga", "P", "Ga", "As", "Ga", "As", "Ga", "As", "Ga", "P", "Ga", "P", "Ga", "P", "Ga", "P", "Ga", "P"], "positions_A": [[-0.055, -0.057, 0.977], [-0.016, 1.395, 2.947], [2.003, 2.805, 2.933], [2.013, 4.27, 0.977], [-0.001, -0.103, 4.886], [-0.016, 1.395, 6.825], [2.003, 2.805, 6.838], [2.01, 4.27, 4.886], [-0.001, 5.667, 0.977], [-0.013, 7.097, 2.947], [2.047, 8.456, 2.981], [2.012, 9.873, 0.977], [-0.053, 5.62, 4.886], [-0.013, 7.097, 6.825], [2.047, 8.456, 6.79], [2.014, 9.868, 4.886], [4.048, -0.035, 0.977], [4.01, 1.398, 2.947], [5.986, 2.854, 2.983], [5.978, 4.27, 0.977], [3.997, -0.083, 4.886], [4.01, 1.398, 6.824], [5.986, 2.854, 6.788], [5.977, 4.27, 4.886], [3.998, 5.739, 0.977], [4.011, 7.093, 2.946], [5.946, 8.502, 2.934], [5.976, 9.869, 0.977], [4.046, 5.693, 4.886], [4.011, 7.093, 6.826], [5.946, 8.502, 6.837], [5.977, 9.87, 4.886]]}}, "superlattice_before_relaxing": {"cell_A": [[7.99, 0.0, 0.0], [0.0, 11.3, 0.0], [0.0, 0.0, 31.602]], "symbols": ["Zn", "Se", "Zn", "Se", "Zn", "Se", "Zn", "Se", "Zn", "Se", "Zn", "Se", "Zn", "Se", "Zn", "Se", "Zn", "Se", "Zn", "Se", "Zn", "Se", "Zn", "Se", "Zn", "Se", "Zn", "Se", "Zn", "Se", "Zn", "Se", "Zn", "Se", "Zn", "Se", "Zn", "Se", "Zn", "Se", "Zn", "Se", "Zn", "Se", "Zn", "Se", "Zn", "Se", "Zn", "Se", "Zn", "Se", "Zn", "Se", "Zn", "Se", "Zn", "Se", "Zn", "Se", "Zn", "Se", "Zn", "Se", "Ga", "As", "Ga", "As", "Ga", "As", "Ga", "As", "Ga", "As", "Ga", "As", "Ga", "As", "Ga", "P", "Ga", "As", "Ga", "As", "Ga", "As", "Ga", "P", "Ga", "P", "Ga", "P", "Ga", "P", "Ga", "P", "Ga", "As", "Ga", "As", "Ga", "As", "Ga", "As", "Ga", "As", "Ga", "As", "Ga", "As", "Ga", "P", "Ga", "As", "Ga", "As", "Ga", "As", "Ga", "P", "Ga", "P", "Ga", "P", "Ga", "P", "Ga", "P"], "positions_A": [[7.99, 0.0, 0.998], [7.99, 1.412, 2.994], [1.998, 2.825, 2.994], [1.998, 4.238, 0.998], [7.99, 0.0, 4.99], [7.99, 1.412, 6.986], [1.998, 2.825, 6.986], [1.998, 4.238, 4.99], [7.99, 0.0, 8.981], [7.99, 1.412, 10.977], [1.998, 2.825, 10.977], [1.998, 4.238, 8.981], [7.99, 0.0, 12.973], [7.99, 1.412, 14.969], [1.998, 2.825, 14.969], [1.998, 4.238, 12.973], [7.99, 5.65, 0.998], [7.99, 7.062, 2.994], [1.998, 8.475, 2.994], [1.998, 9.888, 0.998], [7.99, 5.65, 4.99], [7.99, 7.062, 6.986], [1.998, 8.475, 6.986], [1.998, 9.888, 4.99], [7.99, 5.65, 8.981], [7.99, 7.062, 10.977], [1.998, 8.475, 10.977], [1.998, 9.888, 8.981], [7.99, 5.65, 12.973], [7.99, 7.062, 14.969], [1.998, 8.475, 14.969], [1.998, 9.888, 12.973], [3.995, 0.0, 0.998], [3.995, 1.412, 2.994], [5.993, 2.825, 2.994], [5.993, 4.238, 0.998], [3.995, 0.0, 4.99], [3.995, 1.412, 6.986], [5.993, 2.825, 6.986], [5.993, 4.238, 4.99], [3.995, 0.0, 8.981], [3.995, 1.412, 10.977], [5.993, 2.825, 10.977], [5.993, 4.238, 8.981], [3.995, 0.0, 12.973], [3.995, 1.412, 14.969], [5.993, 2.825, 14.969], [5.993, 4.238, 12.973], [3.995, 5.65, 0.998], [3.995, 7.062, 2.994], [5.993, 8.475, 2.994], [5.993, 9.888, 0.998], [3.995, 5.65, 4.99], [3.995, 7.062, 6.986], [5.993, 8.475, 6.986], [5.993, 9.888, 4.99], [3.995, 5.65, 8.981], [3.995, 7.062, 10.977], [5.993, 8.475, 10.977], [5.993, 9.888, 8.981], [3.995, 5.65, 12.973], [3.995, 7.062, 14.969], [5.993, 8.475, 14.969], [5.993, 9.888, 12.973], [7.935, 11.243, 16.944], [7.974, 1.395, 18.914], [2.003, 2.805, 18.9], [2.013, 4.27, 16.944], [7.989, 11.197, 20.853], [7.974, 1.395, 22.792], [2.003, 2.805, 22.805], [2.01, 4.27, 20.853], [7.99, 5.667, 16.944], [7.977, 7.097, 18.914], [2.047, 8.456, 18.948], [2.012, 9.873, 16.944], [7.937, 5.62, 20.853], [7.977, 7.097, 22.792], [2.047, 8.456, 22.757], [2.014, 9.868, 20.853], [4.048, 11.265, 16.944], [4.01, 1.398, 18.914], [5.986, 2.854, 18.95], [5.978, 4.27, 16.944], [3.997, 11.217, 20.853], [4.01, 1.398, 22.791], [5.986, 2.854, 22.755], [5.977, 4.27, 20.853], [3.998, 5.739, 16.944], [4.011, 7.093, 18.913], [5.946, 8.502, 18.901], [5.976, 9.869, 16.944], [4.046, 5.693, 20.853], [4.011, 7.093, 22.793], [5.946, 8.502, 22.805], [5.977, 9.87, 20.853], [7.935, 11.243, 24.761], [7.974, 1.395, 26.731], [2.003, 2.805, 26.718], [2.013, 4.27, 24.761], [7.989, 11.197, 28.67], [7.974, 1.395, 30.609], [2.003, 2.805, 30.623], [2.01, 4.27, 28.67], [7.99, 5.667, 24.761], [7.977, 7.097, 26.731], [2.047, 8.456, 26.766], [2.012, 9.873, 24.761], [7.937, 5.62, 28.67], [7.977, 7.097, 30.609], [2.047, 8.456, 30.575], [2.014, 9.868, 28.67], [4.048, 11.265, 24.761], [4.01, 1.398, 26.732], [5.986, 2.854, 26.767], [5.978, 4.27, 24.761], [3.997, 11.217, 28.67], [4.01, 1.398, 30.609], [5.986, 2.854, 30.573], [5.977, 4.27, 28.67], [3.998, 5.739, 24.761], [4.011, 7.093, 26.73], [5.946, 8.502, 26.718], [5.976, 9.869, 24.761], [4.046, 5.693, 28.67], [4.011, 7.093, 30.61], [5.946, 8.502, 30.622], [5.977, 9.87, 28.67]]}, "superlattice_after_relaxing": {"cell_A": [[7.99, 0.0, 0.0], [0.0, 11.3, 0.0], [0.0, 0.0, 31.602]], "symbols": ["Zn", "Se", "Zn", "Se", "Zn", "Se", "Zn", "Se", "Zn", "Se", "Zn", "Se", "Zn", "Se", "Zn", "Se", "Zn", "Se", "Zn", "Se", "Zn", "Se", "Zn", "Se", "Zn", "Se", "Zn", "Se", "Zn", "Se", "Zn", "Se", "Zn", "Se", "Zn", "Se", "Zn", "Se", "Zn", "Se", "Zn", "Se", "Zn", "Se", "Zn", "Se", "Zn", "Se", "Zn", "Se", "Zn", "Se", "Zn", "Se", "Zn", "Se", "Zn", "Se", "Zn", "Se", "Zn", "Se", "Zn", "Se", "Ga", "As", "Ga", "As", "Ga", "As", "Ga", "As", "Ga", "As", "Ga", "As", "Ga", "As", "Ga", "P", "Ga", "As", "Ga", "As", "Ga", "As", "Ga", "P", "Ga", "P", "Ga", "P", "Ga", "P", "Ga", "P", "Ga", "As", "Ga", "As", "Ga", "As", "Ga", "As", "Ga", "As", "Ga", "As", "Ga", "As", "Ga", "P", "Ga", "As", "Ga", "As", "Ga", "As", "Ga", "P", "Ga", "P", "Ga", "P", "Ga", "P", "Ga", "P"], "positions_A": [[7.987, -0.006, 0.957], [7.99, 1.352, 3.002], [2.001, 2.764, 2.992], [2.012, 4.216, 1.004], [7.989, -0.061, 4.993], [7.989, 1.352, 6.988], [1.998, 2.763, 6.982], [1.997, 4.177, 4.986], [7.989, -0.063, 8.982], [7.99, 1.353, 10.977], [1.998, 2.766, 10.965], [1.998, 4.18, 8.973], [7.988, -0.07, 12.965], [7.983, 1.36, 14.965], [2.002, 2.821, 15.011], [1.997, 4.172, 12.96], [7.991, 5.659, 0.962], [7.991, 6.997, 3.016], [1.999, 8.404, 2.985], [2.004, 9.834, 0.985], [7.989, 5.587, 5.003], [7.989, 7.004, 6.991], [1.998, 8.413, 6.975], [1.997, 9.826, 4.977], [7.989, 5.589, 8.981], [7.99, 7.0, 10.976], [1.998, 8.411, 10.963], [1.998, 9.825, 8.97], [7.986, 5.581, 12.966], [7.977, 7.04, 14.944], [1.996, 8.478, 15.01], [1.997, 9.821, 12.953], [3.996, 0.0, 0.977], [3.994, 1.35, 3.018], [5.987, 2.763, 2.979], [5.979, 4.217, 0.984], [3.995, -0.064, 5.003], [3.995, 1.352, 6.992], [5.991, 2.764, 6.976], [5.992, 4.176, 4.976], [3.996, -0.064, 8.982], [3.995, 1.352, 10.973], [5.992, 2.764, 10.964], [5.992, 4.178, 8.97], [3.998, -0.077, 12.955], [4.003, 1.361, 14.942], [5.989, 2.831, 15.019], [5.993, 4.168, 12.96], [3.996, 5.713, 0.864], [3.993, 6.991, 2.973], [5.99, 8.398, 2.989], [5.984, 9.833, 0.991], [3.995, 5.589, 4.976], [3.995, 7.0, 6.978], [5.991, 8.415, 6.981], [5.992, 9.824, 4.98], [3.996, 5.593, 8.98], [3.995, 6.998, 10.987], [5.993, 8.41, 10.981], [5.992, 9.823, 8.982], [3.999, 5.582, 12.986], [4.008, 7.04, 14.98], [5.994, 8.527, 15.077], [5.994, 9.817, 12.979], [7.943, 11.247, 17.014], [7.975, 1.466, 18.919], [2.001, 2.872, 18.899], [2.009, 4.288, 16.921], [7.99, 11.256, 20.853], [7.976, 1.457, 22.791], [2.003, 2.867, 22.81], [2.012, 4.33, 20.858], [7.99, 5.655, 17.001], [7.978, 7.167, 18.903], [2.047, 8.526, 18.957], [2.005, 9.909, 16.944], [7.939, 5.681, 20.847], [7.978, 7.157, 22.789], [2.047, 8.517, 22.77], [2.015, 9.928, 20.866], [4.041, 11.263, 16.989], [4.011, 1.468, 18.902], [5.989, 2.922, 18.965], [5.983, 4.286, 16.946], [3.997, 11.279, 20.845], [4.01, 1.46, 22.788], [5.987, 2.914, 22.768], [5.978, 4.331, 20.869], [3.997, 5.694, 17.071], [4.011, 7.162, 18.937], [5.947, 8.572, 18.912], [5.984, 9.916, 16.955], [4.046, 5.754, 20.869], [4.011, 7.155, 22.801], [5.947, 8.562, 22.81], [5.978, 9.931, 20.864], [7.935, 11.306, 24.76], [7.974, 1.454, 26.731], [2.003, 2.862, 26.726], [2.014, 4.329, 24.769], [7.989, 11.272, 28.682], [7.979, 1.439, 30.634], [2.002, 2.809, 30.558], [2.011, 4.342, 28.671], [7.99, 5.728, 24.762], [7.977, 7.16, 26.731], [2.046, 8.521, 26.77], [2.011, 9.938, 24.769], [7.939, 5.69, 28.677], [7.984, 7.111, 30.646], [2.04, 8.45, 30.507], [2.013, 9.941, 28.677], [4.048, 11.328, 24.761], [4.011, 1.456, 26.736], [5.986, 2.913, 26.775], [5.979, 4.331, 24.771], [3.997, 11.292, 28.69], [4.006, 1.437, 30.651], [5.987, 2.848, 30.511], [5.977, 4.34, 28.675], [3.998, 5.799, 24.762], [4.011, 7.159, 26.718], [5.947, 8.567, 26.711], [5.976, 9.934, 24.759], [4.043, 5.761, 28.65], [4.004, 7.12, 30.59], [5.952, 8.464, 30.51], [5.979, 9.941, 28.66]]}, "run_times": ["r²SCAN+rVV10 relaxation of a strained layer in VASP, 2 runs (4 to 32 atoms): 89 to 1,302 s each on 16 vCPUs (AMD EPYC, Intel Xeon).", "r²SCAN and HSE06 levels of a strained layer in VASP, 2 runs (4 to 32 atoms): 162 to 1,620 s each on 16 vCPUs (AMD EPYC).", "r²SCAN levels of a strained layer, without and with spin–orbit coupling, in VASP, 2 runs (4 to 32 atoms): 37 to 630 s each on 16 vCPUs (Intel Xeon).", "r²SCAN relaxation of the superlattice in VASP (128 atoms): 4,358 s on 60 vCPUs (Intel Xeon)."]}